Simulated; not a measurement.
{"material": "amorphous SiO₂/largely crystalline HfO₂ with an oxide layer of 75% Nb and 25% Al", "family": "dipole layers between amorphous silica and largely crystalline hafnia", "design": {"dopant": "Nb", "codopant": "Al", "share": 25}, "added_cations_1e14_per_cm2": {"Al": 1.81, "Nb": 5.44}, "method": "Learned potentials made this structure. NEP89 quenched the two films, and PET-MAD relaxed them, and then, with every mass set to 25 u, melted the middle of the stack at 5000 K, held it at 3200 K for 4.5 ps, cooled it to 1400 K in 9 ps and then to 100 K, and relaxed it. r²SCAN at 500 eV (PAW, Γ point, dipole correction) then relaxed it for up to 12 steps, towards 0.12 eV/Å. Atoms tagged 0 stayed where the potentials put them, and those tagged 2 moved as one body. The undoped stacks' and crystalline oxides' values were calculated beforehand in the DFT code, with the same PAW files. A threshold shift is the vacuum step of a blank, which is the same stack with a layer of HfO₂, less this stack's.", "check_against_measurements": "This method missed its check: for six elements, differences between mean shifts were 0.32 V off, where 0.25 was allowed and predicting no change gives 0.44. That supports a large change's direction, and not its size. The other quantities are unchecked. Measured with Al alone, in other stacks: +40 mV for each 10¹⁴/cm² (Suarez-Segovia et al., IEEE Electron Device Letters), and +0.12 V for 0.56 nm of its oxide (Zheng et al., IEEE Transactions on Electron Devices, 2022). No measured shift was compared for Nb.", "limits": "There is no silicon channel, gate metal or fixed charge, and the layer was put at the interface by hand. The potentials have no explicit long-range electrostatics. PET-MAD's energies favour large dipoles more than r²SCAN's do, so it probably exaggerates differences between layers. The slab's free faces can set its gap. The melt's height is fixed by an assumed volume for each oxide, which the added thickness mostly repeats.", "note": "This is one small glass. Its step scatters from glass to glass by 0.6 to 1.2 V, depending on the layer, so only the mean of many is a prediction. A state's shares are as the DFT code divides it among the atoms, and another division would give other shares.", "zero_of_the_shifts": "The blank only adds HfO₂ to HfO₂, which should shift nothing, yet its vacuum step lies 0.26 ± 0.05 V from that of the stack with no layer, for an unknown cause. So the zero of these shifts is unsure by about that much, and those from the blank were mostly more negative than the measured ones. This layer's mean shift is negative from the blank and positive from the stack with no layer, so the calculation doesn't show which way it moves a threshold.", "threshold_shift_of_all_cells_V": {"mean": -0.023, "standard_error": 0.067, "cells": 127, "mean_from_the_stack_with_no_layer": 0.238}, "r2SCAN": {"vacuum_step_hafnia_less_silica_eV": -1.395, "slab_gap_eV": 3.056, "highest_filled_state_shares": {"Si": 0.0, "O": 0.96, "Hf": 0.04, "Nb": 0.0, "Al": 0.0}, "lowest_empty_state_shares": {"Si": 0.0, "O": 0.33, "Hf": 0.03, "Nb": 0.63, "Al": 0.0}, "threshold_shift_V": -0.078, "largest_force_left_eV_per_angstrom": 0.117, "dopants": {"Al": {"effective_coordination_number": 3.81, "oxygen_bond_angstrom": 1.751, "share_of_its_oxygens_on_Si": 0.33, "share_of_its_oxygens_on_Hf": 0.33}, "Nb": {"effective_coordination_number": 4.5, "oxygen_bond_angstrom": 1.908, "share_of_its_oxygens_on_Si": 0.16, "share_of_its_oxygens_on_Hf": 0.76}}, "Si_O_Si_bridges": 42, "oxygens_on_one_Si": 12, "O_O_bonds": 0}, "structure_from_the_learned_potentials": {"cell_angstrom": [10.5, 10.5, 30.0], "elements": "Si Si O O O O O Si O O Si O O O Si O O O Si O O Si Si O O O O Si O O O O Si O Si O Si O Si O O O O O Si O Si Si Si O O Si Si O O O O O O Si O O O O O Si O Si Si O Si O O O O Hf O Hf Hf Hf O O O O O O Hf Hf Hf O O O Hf Hf Hf O O O O O Hf O O O O Hf Hf O O Hf O Hf O O O Hf Hf O O O Hf Hf O O Hf O Hf Hf O Hf O Hf O O O O O O O O O O O O O O O O O O O O Nb Nb Nb Al O Nb O Nb O O O O O O O Al O Nb", "tags": "00011101010000001100100100011011000111101101111110000000010110110001011022212212211211211212211211212222111122221212121212111122212211111111222211111111111111111111111111", "positions_angstrom": [[7.484, 8.54, 6.454], [7.099, 0.85, 6.442], [1.597, 6.34, 6.111], [3.926, 1.552, 12.977], [3.921, 4.37, 10.122], [8.646, 0.272, 11.641], [4.735, 9.194, 9.12], [4.642, 8.236, 12.03], [6.748, 2.186, 5.576], [4.478, 9.83, 11.666], [2.865, 2.581, 6.578], [6.34, 3.605, 7.686], [8.898, 7.745, 6.5], [1.711, 3.65, 6.142], [1.023, 4.974, 6.753], [5.766, 0.5, 7.342], [7.659, 8.259, 14.811], [5.236, 4.977, 12.393], [5.43, 6.338, 6.217], [4.28, 2.982, 5.938], [7.898, 2.555, 10.365], [6.027, 9.98, 8.592], [9.657, 0.68, 8.272], [1.861, 9.476, 14.243], [5.428, 6.012, 7.832], [2.886, 7.628, 8.068], [1.308, 4.886, 8.355], [4.718, 0.937, 11.744], [1.156, 6.114, 10.729], [9.919, 5.189, 6.561], [6.769, 0.216, 9.8], [10.096, 7.639, 15.609], [6.574, 5.019, 8.469], [10.076, 2.051, 9.067], [5.82, 3.424, 6.145], [10.133, 2.833, 11.591], [7.426, 1.109, 10.96], [0.392, 2.464, 17.266], [6.355, 9.042, 14.293], [6.456, 7.503, 5.787], [2.067, 2.688, 10.786], [9.655, 4.627, 9.778], [7.07, 8.876, 8.002], [4.746, 7.011, 10.912], [5.011, 5.376, 10.852], [6.391, 5.044, 10.057], [8.575, 7.994, 16.097], [0.948, 1.92, 11.651], [9.904, 9.993, 10.95], [3.097, 2.569, 8.178], [2.08, 8.963, 5.982], [1.762, 10.338, 6.812], [2.645, 7.499, 6.463], [8.332, 1.097, 7.462], [2.472, 10.2, 8.256], [7.482, 9.965, 5.642], [10.321, 6.966, 8.512], [2.477, 8.619, 10.427], [4.007, 6.961, 5.774], [0.377, 5.68, 9.416], [6.814, 4.521, 17.869], [2.395, 1.121, 6.058], [9.557, 9.981, 9.362], [4.336, 1.666, 10.323], [0.201, 0.15, 7.142], [9.241, 6.435, 7.39], [7.943, 5.784, 8.082], [9.42, 3.081, 10.151], [3.154, 8.936, 8.99], [0.739, 0.412, 11.167], [3.357, 2.857, 9.78], [5.884, 4.93, 5.489], [5.525, 4.125, 22.494], [5.527, 7.625, 22.488], [8.053, 0.631, 22.688], [0.37, 7.729, 20.363], [8.05, 7.63, 22.685], [4.268, 0.625, 24.071], [3.765, 4.053, 20.694], [9.518, 4.127, 24.083], [2.798, 7.622, 22.678], [9.259, 7.395, 19.199], [4.516, 6.35, 18.199], [0.278, 0.638, 22.49], [8.028, 6.608, 16.711], [10.319, 2.08, 19.947], [4.27, 4.123, 24.077], [7.152, 4.044, 19.864], [2.477, 9.587, 18.953], [5.558, 2.377, 24.451], [6.846, 5.762, 20.774], [0.274, 4.125, 22.5], [9.519, 7.628, 24.072], [6.75, 1.721, 15.626], [0.602, 3.9, 20.279], [3.119, 2.371, 24.506], [1.619, 9.28, 20.79], [9.313, 4.258, 18.91], [0.31, 9.38, 24.434], [5.212, 1.455, 16.8], [1.687, 9.376, 22.967], [0.276, 7.624, 22.49], [2.802, 0.628, 22.681], [3.12, 9.373, 24.492], [9.394, 9.33, 20.732], [9.128, 0.883, 20.78], [4.884, 4.686, 14.253], [0.913, 5.859, 20.894], [8.369, 5.883, 24.505], [9.522, 0.629, 24.075], [5.529, 0.635, 22.492], [1.683, 2.375, 22.98], [0.757, 5.188, 17.074], [5.558, 9.376, 24.439], [2.282, 4.428, 19.225], [6.935, 5.878, 22.977], [9.757, 0.565, 17.381], [8.05, 4.128, 22.697], [9.726, 4.631, 15.239], [3.12, 5.878, 24.503], [5.277, 7.444, 20.303], [6.937, 9.38, 22.975], [7.668, 2.365, 20.882], [8.377, 2.334, 16.691], [1.501, 7.648, 11.864], [2.088, 2.737, 20.96], [4.267, 7.622, 24.067], [1.682, 5.872, 22.979], [8.371, 9.378, 24.503], [2.577, 5.887, 17.892], [0.309, 5.88, 24.451], [6.934, 2.379, 22.982], [1.775, 7.49, 18.778], [0.573, 10.053, 18.292], [4.168, 8.891, 19.685], [2.94, 1.115, 18.564], [3.981, 5.964, 20.816], [10.149, 0.372, 15.47], [6.824, 8.983, 20.733], [5.305, 3.384, 19.741], [8.371, 2.378, 24.511], [5.558, 5.876, 24.443], [0.31, 2.375, 24.454], [2.799, 4.124, 22.694], [2.472, 1.481, 15.437], [2.411, 6.712, 15.827], [3.054, 4.052, 14.209], [8.324, 0.321, 18.973], [1.255, 1.765, 13.283], [6.588, 7.645, 18.607], [3.387, 7.769, 12.997], [3.483, 3.834, 17.026], [3.102, 8.462, 15.236], [3.447, 2.03, 17.074], [9.727, 3.818, 17.088], [1.115, 0.505, 14.645], [5.439, 6.047, 15.597], [8.085, 8.843, 19.298], [8.517, 9.221, 17.152], [0.488, 6.059, 15.208], [4.964, 8.801, 15.141], [6.27, 1.323, 12.045], [2.912, 9.247, 16.838], [10.273, 8.601, 11.646], [6.69, 0.111, 14.516], [0.969, 6.376, 13.492], [6.049, 8.321, 12.868], [2.804, 2.402, 13.908], [6.07, 3.217, 14.669], [6.236, 6.15, 17.297]]}, "structure_after_r2SCAN": {"cell_angstrom": [10.5, 10.5, 30.0], "elements": "Si Si O O O O O Si O O Si O O O Si O O O Si O O Si Si O O O O Si O O O O Si O Si O Si O Si O O O O O Si O Si Si Si O O Si Si O O O O O O Si O O O O O Si O Si Si O Si O O O O Hf O Hf Hf Hf O O O O O O Hf Hf Hf O O O Hf Hf Hf O O O O O Hf O O O O Hf Hf O O Hf O Hf O O O Hf Hf O O O Hf Hf O O Hf O Hf Hf O Hf O Hf O O O O O O O O O O O O O O O O O O O O Nb Nb Nb Al O Nb O Nb O O O O O O O Al O Nb", "tags": "00011101010000001100100100011011000111101101111110000000010110110001011022212212211211211212211211212222111122221212121212111122212211111111222211111111111111111111111111", "positions_angstrom": [[7.484, 8.54, 6.454], [7.099, 0.85, 6.442], [1.597, 6.34, 6.111], [3.944, 1.579, 12.992], [3.903, 4.383, 10.096], [8.646, 0.273, 11.639], [4.735, 9.194, 9.12], [4.626, 8.252, 11.996], [6.748, 2.186, 5.576], [4.449, 9.856, 11.666], [2.865, 2.581, 6.578], [6.34, 3.605, 7.686], [8.898, 7.745, 6.5], [1.711, 3.65, 6.142], [1.023, 4.974, 6.753], [5.766, 0.5, 7.342], [7.678, 8.242, 14.724], [5.188, 5.003, 12.367], [5.43, 6.338, 6.217], [4.28, 2.982, 5.938], [7.904, 2.555, 10.367], [6.027, 9.98, 8.592], [9.657, 0.68, 8.272], [1.881, 9.446, 14.274], [5.428, 6.012, 7.832], [2.886, 7.628, 8.068], [1.308, 4.886, 8.355], [4.716, 0.957, 11.746], [1.162, 6.117, 10.723], [9.919, 5.189, 6.561], [6.77, 0.213, 9.798], [10.071, 7.562, 15.586], [6.574, 5.019, 8.469], [10.076, 2.051, 9.067], [5.82, 3.424, 6.145], [10.138, 2.833, 11.599], [7.426, 1.108, 10.956], [0.354, 2.404, 17.26], [6.362, 9.025, 14.236], [6.456, 7.503, 5.787], [2.064, 2.691, 10.787], [9.661, 4.626, 9.786], [7.07, 8.876, 8.002], [4.726, 7.027, 10.873], [4.989, 5.394, 10.824], [6.38, 5.048, 10.055], [8.545, 7.936, 16.035], [0.953, 1.919, 11.661], [9.906, 9.995, 10.951], [3.097, 2.569, 8.178], [2.08, 8.963, 5.982], [1.762, 10.338, 6.812], [2.645, 7.499, 6.463], [8.332, 1.097, 7.462], [2.472, 10.2, 8.256], [7.482, 9.965, 5.642], [10.321, 6.966, 8.512], [2.484, 8.62, 10.428], [4.007, 6.961, 5.774], [0.376, 5.68, 9.414], [6.765, 4.44, 17.816], [2.395, 1.121, 6.058], [9.556, 9.981, 9.362], [4.338, 1.687, 10.327], [0.201, 0.15, 7.142], [9.241, 6.435, 7.39], [7.943, 5.784, 8.082], [9.425, 3.079, 10.156], [3.154, 8.936, 8.99], [0.738, 0.417, 11.159], [3.35, 2.864, 9.775], [5.884, 4.93, 5.489], [5.385, 3.986, 22.448], [5.387, 7.486, 22.441], [7.912, 0.492, 22.642], [0.28, 7.606, 20.303], [7.909, 7.49, 22.639], [4.128, 0.486, 24.025], [3.665, 3.927, 20.667], [9.378, 3.988, 24.037], [2.658, 7.483, 22.632], [9.196, 7.298, 19.098], [4.481, 6.257, 18.224], [0.138, 0.499, 22.444], [7.933, 6.563, 16.623], [10.198, 1.939, 19.89], [4.13, 3.984, 24.031], [7.048, 3.919, 19.803], [2.426, 9.516, 18.953], [5.418, 2.238, 24.405], [6.745, 5.627, 20.716], [0.134, 3.986, 22.454], [9.378, 7.489, 24.026], [6.746, 1.707, 15.552], [0.504, 3.772, 20.226], [2.979, 2.232, 24.46], [1.513, 9.168, 20.753], [9.258, 4.169, 18.86], [0.17, 9.241, 24.388], [5.234, 1.435, 16.748], [1.546, 9.237, 22.921], [0.136, 7.485, 22.443], [2.662, 0.489, 22.635], [2.979, 9.234, 24.446], [9.307, 9.207, 20.683], [9.008, 0.759, 20.747], [4.856, 4.67, 14.217], [0.8, 5.73, 20.841], [8.228, 5.744, 24.459], [9.382, 0.49, 24.029], [5.389, 0.496, 22.446], [1.542, 2.236, 22.934], [0.739, 5.108, 17.034], [5.418, 9.237, 24.393], [2.19, 4.334, 19.206], [6.794, 5.738, 22.93], [9.719, 0.495, 17.382], [7.91, 3.989, 22.651], [9.706, 4.602, 15.207], [2.98, 5.739, 24.457], [5.191, 7.315, 20.25], [6.797, 9.241, 22.929], [7.554, 2.247, 20.838], [8.342, 2.287, 16.651], [1.506, 7.642, 11.861], [1.969, 2.602, 20.916], [4.127, 7.483, 24.02], [1.542, 5.733, 22.933], [8.231, 9.24, 24.457], [2.534, 5.796, 17.89], [0.168, 5.741, 24.405], [6.794, 2.24, 22.936], [1.721, 7.402, 18.751], [0.542, 9.97, 18.243], [4.087, 8.78, 19.689], [2.936, 1.036, 18.565], [3.877, 5.831, 20.777], [10.14, 0.33, 15.471], [6.74, 8.855, 20.692], [5.2, 3.283, 19.675], [8.23, 2.239, 24.464], [5.418, 5.738, 24.397], [0.17, 2.236, 24.408], [2.658, 3.985, 22.648], [2.476, 1.445, 15.452], [2.399, 6.679, 15.832], [3.031, 4.027, 14.228], [8.236, 0.212, 18.934], [1.256, 1.736, 13.291], [6.517, 7.574, 18.552], [3.394, 7.768, 12.98], [3.435, 3.762, 17.048], [3.121, 8.413, 15.242], [3.468, 1.963, 17.09], [9.69, 3.754, 17.038], [1.116, 0.468, 14.666], [5.324, 6.028, 15.585], [8.008, 8.736, 19.243], [8.484, 9.148, 17.107], [0.49, 5.997, 15.181], [4.983, 8.768, 15.098], [6.272, 1.327, 12.039], [2.953, 9.191, 16.849], [10.286, 8.604, 11.646], [6.691, 0.093, 14.455], [0.99, 6.37, 13.482], [6.051, 8.334, 12.798], [2.793, 2.374, 13.931], [6.081, 3.237, 14.637], [6.177, 6.078, 17.262]]}, "run_times": ["melt and quench of 2 cells with the learned potential PET-MAD, 64 runs (170 atoms): 2,141 to 6,332 s each on 4 vCPUs (AMD EPYC, Intel Xeon).", "r²SCAN relaxation, 128 runs (170 atoms): 119 to 1,205 s each on 16 vCPUs (AMD EPYC, Intel Xeon).", "HSE06 single point, 4 runs (170 atoms): 407 to 812 s each on 16 vCPUs (AMD EPYC)."]}